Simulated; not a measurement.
{"formula": "Na2FeSnS4", "space_group": "I-4", "property": "band gap", "method": {"name": "HSE06, without phonons or spin–orbit coupling, but for the values that name the coupling", "program": "dft", "known_error": "In our tests on 44 magnetic insulators of 3d metals, HSE06 missed the measured gap, mostly an edge of absorption, by 0.7 eV on average, and was usually too wide."}, "notes": ["The least direct gap is taken within one spin.", "HSE06's band edges were sought on its k-mesh, at points where the ground state's bands lie at or near their edges, and where its own levels pointed to a narrower gap. So a place that symmetry doesn't fix is usually taken from those bands, and is only rough.", "HSE06 can open a false gap in a magnetic chalcogenide, pnictide or intermetallic compound of V, Cr, Fe, Co or Ni that is really a metal, or make a real gap far too wide: in one of our tests three times the measured one.", "That is with the moments along c, and is only an estimate, since a magnet's band edges may be other states in the two methods.", "Coordinates of k are in the reciprocal axes of the conventional cell.", "The remaining notes are on the crystal's structure and ground state.", "r²SCAN+rVV10 can choose the wrong magnetic order, or give one to a crystal that really has none."], "structure": {"cell": {"a": 6.402, "c": 9.46}, "sites": [["Na", "2a", 0, 0, 0], ["Na", "2c", 0, 0.5, 0.25], ["Fe", "2b", 0, 0, 0.5], ["Sn", "2d", 0, 0.5, 0.75], ["S", "8g", 0.198, 0.2459, 0.617]], "relaxed_in": "r²SCAN+rVV10", "starting_structure": "a calculated one from the Alexandria database"}, "values": {"band_gap_eV": 2.43, "gap_type": "between opposite spins", "valence_top_at": "near k = (0.27, 0.32, 0)", "conduction_bottom_at": "Γ", "least_direct_gap_eV": 2.56, "least_direct_gap_at": "Γ", "band_gap_with_spin_orbit_eV": 2.43}, "measured": ["Measured on NaSn0.5Fe0.5S2 (alloy, trigonal, R-3m): band gap 1.5 eV (powder)."], "ground_state": {"method": "r²SCAN+rVV10", "program": "dft", "energy_above_hull_meV_per_atom": 58, "band_gap_eV": 0.7, "band_gap_with_spin_orbit_eV": 0.71, "magnetic_order": "ferromagnetic"}, "notes_on_the_results": {"notes": ["The valence top is in the minority spin, and the conduction bottom in the other.", "Spin–orbit coupling doesn't change the gap in r²SCAN+rVV10 on this structure, and so is taken not to change HSE06's."]}, "run_times": {"this_property": ["HSE06 single point with band energies (8 atoms, 4×4×4 k-mesh, bands at 3 k-points, spin-polarised): 54 s on 16 vCPUs (Intel Xeon)."]}}